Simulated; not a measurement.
{"formula": "FeB", "space_group": "Pnma", "property": "core-level shift in X-ray photoemission", "of": {"line": "Fe 2p", "reference": "LaFePO, in space group 129"}, "method": {"name": "r²SCAN without spin–orbit coupling, with a core electron lifted to the Fermi level on one atom in a supercell of 96 atoms, and the valence electrons relaxed (ΔSCF). Our own script subtracts the reference crystal's result", "program": "VASP 6.6.1", "known_error": "Our only tests on magnets were ten lines of Fe, Co, Ni, NiO, Co₃Sn₂S₂, CuBi₂O₄ and VN (to which r²SCAN gives moments), of which divalent Cu's lay 1.5 eV below the measured one, and the others from 0.7 below to 0.4 above, while in ionic oxides without moments most lines were about 1 eV too high."}, "notes": ["A positive shift is a higher binding energy than the reference's. The initial-state part is from the level's depth in the ground state, and the screening part is positive where the hole is screened less well than in the reference. Satellites, vibrations and surfaces are left out.", "The level's depth is from the crystal's own cell, and the screening part from two runs of the supercell with the same settings, with the hole and without. There the hole's atom is a species of its own, and the others may have softer PAW files.", "The reference was calculated at its structure as relaxed in r²SCAN.", "The remaining notes are on the crystal's structure and ground state.", "A real form can lie above another if it is made at high pressure or temperature. DFT can also misrank two forms, as r²SCAN puts rutile above anatase, and hcp Co above bcc.", "r²SCAN puts the magnetic metals Cr, Fe and Co too low in energy beside many of their compounds, so one that has been made can seem unstable, most of all where that element is among its competing phases.", "r²SCAN can give a metal moments that are too large, or that the real one lacks, and can choose the wrong order."], "caution": "Some of these results are doubtful; see the notes after them.", "values": {"binding_energy_from_the_fermi_level_eV": 707.6, "binding_energy_shift_eV": 0.8, "initial_state_part_eV": 0.83, "screening_part_eV": -0.03, "counted_from": "the Fermi level", "reference_counted_from": "the Fermi level"}, "structure": {"cell": {"a": 5.488, "b": 2.926, "c": 4.05}, "sites": [["Fe", "4c", 0.1806, 0.25, 0.1207], ["B", "4c", 0.0357, 0.25, 0.6155]], "relaxed_in": "r²SCAN", "starting_structure": "a measured one from the Crystallography Open Database"}, "ground_state": {"method": "r²SCAN", "program": "our DFT code", "energy_above_hull_meV_per_atom": 20, "magnetic_order": "antiferromagnetic"}, "notes_on_the_results": {"notes": ["The spins were started in the crystal's antiferromagnetic order. The reference, LaFePO, is calculated with no moments allowed, so any shift includes what the moments themselves do. The calculated moment on Fe, if it is real, would split the line into a multiplet. That is left out, since the level is averaged over both spins, so a spectrum's tallest peak may lie elsewhere. The hole changes its atom's valence moment from 1.9 to 0.7 μB. A real line then has satellites, and this is the energy of its best screened part.", "The remaining notes are on the crystal's structure and ground state.", "The crystal lies 20 meV per atom above another structure of this formula, one from the Materials Project in space group Cmcm.", "In its magnetic order, a distortion strains the crystal by up to 0.3% and shifts atoms by up to 0.04 Å, which is averaged out in the structure that is given."]}, "run_times": {"this_property": ["VASP, r²SCAN ground state with its core levels, 2 runs (648 k-points): 13 min (8 atoms) and 21 min (16 atoms, spin-polarised) on 16 vCPUs (AMD EPYC).", "VASP, r²SCAN ΔSCF core-level binding energy from a ground state and a core-hole run, 2 runs: 51 min (64 atoms, 3×3×3 k-mesh) and 74 min (96 atoms, 36 k-points, spin-polarised) on 16 vCPUs.", "Together these used 42 vCPU-hours.", "Its runs, timed or not, include those on its reference."]}}